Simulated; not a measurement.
{"formula": "Cu2TeSeS2", "space_group": "Cmc2_1", "property": "refractive index and optical absorption", "method": {"name": "r²SCAN by independent particles, moved to HSE06's gap, without excitons, local fields, phonons or spin–orbit coupling", "program": "dft", "known_error": "In our tests on 54 crystals with direct gaps over 1.2 eV, it missed the refractive index measured below the gap by 3% on average, while Abbe numbers were about a quarter too high, and absorption near the edge was often only half the measured."}, "notes": ["The onsets share the error of HSE06's gap. In our tests on 80 compounds of Cu or Ag, HSE06 missed the measured gap by 0.35 eV on average, and was usually too narrow.", "The remaining notes are on the crystal's structure and ground state.", "r²SCAN puts Cu's and Ag's filled d levels too high, so such a compound's gap is typically 0.6 to 1.1 eV too narrow, and can close."], "values": {"refractive_index_at_long_wavelengths": 3.59, "electronic_permittivity": 12.9, "refractive_index_at_589_nm": 4.01, "refractive_index_at_589_nm_by_polarisation": {"along a": 4.59, "along b": 3.23, "along c": 4.38}, "birefringence_at_long_wavelengths": 1.16, "birefringence_at_589_nm": 1.366, "abbe_number": null, "onset_of_direct_absorption_at_1_per_μm_eV": 1.15, "onset_above_band_gap_eV": 0.24, "onset_of_direct_absorption_at_10_per_μm_eV": 1.64, "direct_absorption_at_589_nm_per_μm": 50, "efficiency_of_an_ideal_solar_cell_0.5_μm_thick_by_direct_absorption_percent": 25.0}, "structure": {"cell": {"a": 11.221, "b": 7.651, "c": 6.178}, "sites": [["Cu", "8b", 0.1862, 0.1432, 0], ["Te", "4a", 0, 0.2818, 0.4634], ["Se", "4a", 0, 0.2629, 0.8753], ["S", "8b", 0.1913, 0.1382, 0.3706]], "relaxed_in": "r²SCAN", "starting_structure": "a calculated one from the Alexandria database"}, "ground_state": {"method": "r²SCAN", "program": "dft", "energy_above_hull_meV_per_atom": 77, "magnetic_order": "none"}, "notes_on_the_results": {"notes": ["Every transition is moved up by 0.61 eV, which makes the least direct gap 0.98 eV, as in HSE06. The band gap in HSE06 is 0.91 eV, and without phonons nothing is absorbed between the two.", "The transition across r²SCAN's least direct gap, at Γ, is weak: its Kane energy 2|p|²/m is 0.08 eV, as a mean over polarisations (0.00 along a, 0.23 along b and 0.00 along c). The first transition at that point whose mean Kane energy is 1 eV or more lies 0.64 eV higher.", "Some polarisation reaches 1 per μm at 1.02 eV, and at 1.17 eV all of them do, a spread of 0.16 eV. By axis, it is first reached at 1.16 eV along a, 1.02 eV along b and 1.17 eV along c.", "Up to 8 eV, the mean ε₂, smoothed by 0.1 eV, has peaks of 18 at 2.0 eV, 13 at 3.1 eV and 7.6 at 7.3 eV.", "Light of 589 nm lies above the direct gap, so the index there is the real part of a complex one, which we haven't tested and which can change fast with the wavelength. The mean index doesn't rise from 656 nm to 486, where it is 4.51 and 2.95, so it has no Abbe number.", "Sunlight (AM1.5G) offers 52.1 mA/cm² above the band gap of 0.91 eV, of which a film 500 nm thick on a mirror, with no reflection at its front, absorbs 43.7 by direct transitions. With only the radiative loss of a perfect absorber with that gap, a film's efficiency would be 25.0%. That is as uncertain as the absorption near the edge.", "The shift exceeds the gap that it corrects, so the strength of the absorption near the edge is uncertain. Local fields, which are strong in a molecule or a molecular ion, would lower the index most along its bonds, and can halve the birefringence. If p, d or f levels of Te form a band edge, spin–orbit coupling mixes them, which can brighten a weak or forbidden transition, though not one that parity forbids, and can shrink the spread between polarisations.", "Spin–orbit coupling, which is left out, narrows the band gap by 0.05 eV, but hardly changes the least direct one."]}, "run_times": {"this_property": ["HSE06 single point with band energies (12 atoms, 64 k-points, bands at 5 k-points): 45 s on 16 vCPUs (AMD EPYC).", "HSE06 single point (12 atoms, 64 k-points): 27 s on 16 vCPUs (AMD EPYC).", "r²SCAN single point with independent-particle optics (12 atoms, 144 k-points, 72-point k-mesh for the optics, 133 bands, k·p interpolation between the k-points): 72 s on 4 vCPUs (AMD EPYC).", "r²SCAN single point with independent-particle optics (12 atoms, 144 k-points, 1 k-point for the optics, 16 empty bands): 41 s on 4 vCPUs (AMD EPYC).", "Together these used 27 vCPU-minutes."]}}